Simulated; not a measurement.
{"formula": "EuRu4Sb12", "space_group": "Im-3", "property": "relaxed structure and ground state", "method": {"name": "revPBE+D3", "program": "dft", "in_general": "The crystal is relaxed with density functional theory in a plane-wave PAW code, using revPBE+D3, with spin. That is revPBE, a GGA functional, with the D3(BJ) correction for dispersion forces. DFT starts from a learned potential's guess (PET-MAD or PET-OMat) where that lies near the starting structure, and from the starting structure too where the guess goes far. A few collinear magnetic orders are tried wherever a moment survives, and the relaxation keeps the starting symmetry unless such an order lowers it. All this is at 0 K, for perfectly ordered crystals, without zero-point energy, spin–orbit coupling or a Hubbard U."}, "notes": ["Eu's 4f electrons are in the valence. Functionals often place such levels poorly, and we haven't tested revPBE+D3 on them."], "values": {"volume_Å3_per_atom": 23.12, "density_g_per_cm3": 8.52, "formation_energy_eV_per_atom": -0.347, "band_gap_eV": 0.0, "magnetic_order": "antiferromagnetic", "net_spin_moment_μB_per_formula_unit": 0.0, "largest_atomic_spin_moment_μB": 6.79}, "structure": {"cell": {"a": 9.229}, "sites": [["Eu", "2a", 0, 0, 0], ["Ru", "8c", 0.25, 0.25, 0.25], ["Sb", "24g", 0, 0.1577, 0.3427]], "relaxed_in": "revPBE+D3", "starting_structure": "a calculated one from the Materials Project", "before_relaxation": {"space_group": "Im-3", "cell": {"a": 9.341}, "sites": [["Eu", "2a", 0, 0, 0], ["Ru", "8c", 0.25, 0.25, 0.25], ["Sb", "24g", 0, 0.1584, 0.3419]]}}, "notes_on_the_results": {"notes": ["Relaxed EuRu₄Sb₁₂: space group Im-3, 17 atoms in the primitive cell, 23.12 Å³ per atom, 8.52 g/cm³", "Neighbours: Eu has 12 Sb at 3.48 Å. Ru has 6 Sb at 2.60 Å [octahedron, angles 84 to 96°]. Sb has 2 Ru at 2.60 Å (125° apart), 2 Sb at 2.90 and 2.91 Å and 1 Eu at 3.48 Å [4 more Sb at 3.48 Å]. The shortest Eu–Ru distance is 4.00 Å.", "Formation energy: −0.347 eV per atom, from bcc Eu (space group Im-3m, antiferromagnetic in revPBE+D3), hcp Ru (space group P6_3/mmc) and rhombohedral Sb (space group R-3m).", "Magnetism: undecided, since the lowest states are too close to rank with confidence. One has a net moment of 6.5 μB per formula unit, and the results here are for another, which is antiferromagnetic, with no net moment. Spins are opposed in all of the Eu–Eu pairs at 7.99 Å and in none at 9.23 Å. The spins form alternating (100) layers, 4.6 Å apart. The moments within atomic spheres, whose radii are about 0.4 of each atom's shortest bond and so grow with it, are Eu ±6.79 μB. With these spins parallel, the net moment is 6.53 μB per formula unit, which counts the spin outside the spheres too.", "This is the lowest state found from three collinear starts. On the structure relaxed from parallel spins, rougher runs with fewer k-points give the states these energies in meV per Eu, by the share of Eu–Eu pairs that are opposed: this order (all at 7.99 Å), −0.9; parallel, 0; half at 7.99 Å, +3.9. With the full k-points, and relaxed only where that promised a gain, this state lies 1.0 meV per Eu below parallel spins. Relaxing this order promised next to no gain, so its structure is the one to which the parallel start relaxed.", "Band gap (revPBE+D3): none, so it is a metal. The density of states at the Fermi level, averaged over about 0.1 eV, is 0.51 per eV per atom."]}, "run_times": {"this_calculation": ["revPBE+D3 single point, 4 runs (17 atoms, spin-polarised): from 13 s (3×3×3 k-mesh) to 23 s (128 k-points, light settings) on 4 vCPUs (Intel Xeon), summing to 74 s.", "revPBE+D3 single point, 4 runs (spin-polarised): from 11 s (34 atoms, 54 k-points, light settings) to 36 s (34 atoms, 64 k-points, light settings) on 16 vCPUs (AMD EPYC), summing to 83 s.", "revPBE+D3 relaxation (17 atoms, 5×5×5 k-mesh, spin-polarised, 5 steps): 24 s on 16 vCPUs (Intel Xeon).", "revPBE+D3 single point with band energies (34 atoms, 128 k-points, bands at 32 k-points, spin-polarised): 44 s on 16 vCPUs (AMD EPYC).", "s-dftd3, D3 dispersion energies at several volumes (17 atoms): 2 s on 4 vCPUs (AMD EPYC).", "Together these used 45 vCPU-minutes."]}}